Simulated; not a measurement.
{"formula": "TbTmGeI2", "space_group": "P3m1", "property": "relaxed structure and formation energy", "method": {"name": "r²SCAN+rVV10", "program": "our DFT code", "known_error": "On layered crystals in our tests, it missed measured formation enthalpies by 0.08 eV per atom and volumes by 1.9% on average. Its competing phases and elements may have used any of our builds. Put on one zero, their energies agreed within 0.13 meV per atom in nine of ten, but about one magnetic run in fifty ended in another state."}, "notes": ["The values with spin–orbit coupling rest on a further run, with no atom moved. All the others leave it out. In our tests on six compounds, our DFT code and VASP differed by 0.01 eV per atom on average in the coupling's effect on the formation energy.", "The hull is built from a list of measured and predicted phases of these elements, in the same method. Most of those were relaxed by a learned potential and then loosely by DFT, which in a few left the potential's cell as it was.", "A label such as I1 counts that element's sites, in the structure's order.", "Our list of phases has no other structure of this formula, so none was compared.", "Tb and Tm are calculated as trivalent, with their 4f electrons held in the core, so those moments and levels are left out. Their PAW files are pslibrary's, regenerated with an added f projector that was set by agreement with VASP.", "With spin–orbit coupling a gap in r²SCAN+rVV10 is usually too narrow, so it needn't be nearer the real one than the gap without.", "Its values with spin–orbit coupling are our DFT code's without it, plus the changes that VASP finds in r²SCAN, since our DFT code can't add it with our PAW files that hold 4f electrons in the core."], "caution": "Some of these results are doubtful; see the notes after them.", "values": {"formation_energy_eV_per_atom": -1.424, "energy_above_hull_meV_per_atom": 3, "band_gap_eV": 0.28, "gap_is_direct": false, "least_direct_gap_eV": 0.7, "density_g_per_cm3": 6.81, "volume_Å3_per_atom": 31.93, "magnetic_order_without_4f_moments": "none", "formation_energy_with_spin_orbit_eV_per_atom": -1.408, "band_gap_with_spin_orbit_eV": 0.17, "least_direct_gap_with_spin_orbit_eV": 0.68, "dimensions_of_bonding": 2, "is_polar": true, "nearest_neighbours_Å": {"Tm–Ge": 2.84, "Tb–Ge": 2.88, "Tm–I": 3.11, "Tb–I": 3.15}, "neighbours": {"Tb": "3 Ge at 2.88 Å and 3 I at 3.15 Å", "Tm": "3 Ge at 2.84 Å and 3 I at 3.11 Å", "Ge": "3 Tm at 2.84 Å and 3 Tb at 2.88 Å", "I1": "3 Tm at 3.11 Å", "I2": "3 Tb at 3.15 Å"}, "shortest_distances_of_other_pairs_Å": {"Tb–Tm": 3.9}, "lowest_mixture_of_other_formulas": [{"formula": "Tb2GeI2", "space_group": "R-3m", "share_of_atoms": 0.5, "formation_energy_eV_per_atom": -1.449, "structure_is_by_analogy": true}, {"formula": "Tm2GeI2", "space_group": "R-3m", "share_of_atoms": 0.5, "formation_energy_eV_per_atom": -1.404, "structure_is_by_analogy": true}], "energy_above_that_mixture_meV_per_atom": 3}, "structure": {"cell": {"a": 4.183, "c": 10.535}, "sites": [["Tb", "1a", 0, 0, 0], ["Tm", "1b", "1/3", "2/3", 0.2913], ["Ge", "1c", "2/3", "1/3", 0.1485], ["I", "1a", 0, 0, 0.4772], ["I", "1b", "1/3", "2/3", 0.8082]], "relaxed_in": "r²SCAN+rVV10", "before_relaxation": {"source": "a calculated one from the Open Quantum Materials Database", "space_group": "P3m1", "cell": {"a": 4.219, "c": 10.745}, "sites": [["Tb", "1a", 0, 0, 0], ["Tm", "1b", "1/3", "2/3", 0.2883], ["Ge", "1c", "2/3", "1/3", 0.1469], ["I", "1a", 0, 0, 0.472], ["I", "1b", "1/3", "2/3", 0.8112]]}}, "notes_on_the_results": {"notes": ["DFT reaches this structure both by itself and after a learned potential has taken the relaxation's first steps. No distortion of lower symmetry was looked for, except any that an order of spins or orbitals brings, so the crystal may be unstable against one.", "With a gap as narrow as this crystal's, r²SCAN+rVV10 can put the wrong valley lowest, as it does in Ge.", "Through its 3 I, Tb shares corners with 6 Tb (Tb–I–Tb 83°). Through its 3 I, Tm shares corners with 6 Tm (Tm–I–Tm 85°). That count leaves out Ge.", "The strongest bonds, judged by their lengths, form layers, and the shortest contact between those is I–I at 4.24 Å.", "The formation energy is relative to hcp Tb (taken without spin, though weak 5d moments would lower that metal by about 20 meV per atom in r²SCAN with 4f frozen), hcp Tm (taken without spin, though weak 5d moments would lower that metal by about 25 meV per atom in r²SCAN with 4f frozen), diamond Ge and solid I₂.", "Holding 4f in the core leaves false steps in formation energy from one lanthanide to the next. The energy above the hull mostly cancels these steps. A frozen 4f shell overstates the lanthanides' contraction. In our r²SCAN tests against measured cells, insulators' volumes were typically 2% too large with Pr or Nd and 1 to 2% too small with Dy to Tm, against 0.5% too large with Y, La or Lu. Tm's empty 4f level may really lie below the conduction band, and narrow the gap. Tm is really divalent in salts such as its diiodide, but is held trivalent here. So this crystal may really lie above a mixture that holds Tm²⁺.", "No moments survive from a start with parallel spins.", "The band gap is indirect, from Γ to M. The least direct gap lies at M.", "In VASP's r²SCAN, the gap with spin–orbit coupling is 0.20 eV, against 0.31 eV without it. Its band edges weren't searched for again with spin–orbit coupling, so its gap with that may be too wide.", "In r²SCAN+rVV10, a gap as narrow as this crystal's is often half the real one, or less."]}, "run_times": {"relaxation_and_ground_state": ["The learned potential PET-OMat, first guess at the structure, which DFT may not use (5 atoms): 11 s on 4 vCPUs (AMD EPYC).", "Our DFT code, r²SCAN+rVV10 single point, 6 runs (5 atoms): from 6 s (72 k-points, light settings) to 19 s (400 k-points) on 4 vCPUs (Intel Xeon), summing to 82 s.", "Our DFT code, r²SCAN+rVV10 relaxation, 5 runs (5 atoms): from 15 s (144 k-points, 2 steps) to 28 s (243 k-points, 5 steps) on 4 vCPUs (Intel Xeon), summing to 1.8 min.", "Our DFT code, r²SCAN+rVV10 single point with band energies, 3 runs (5 atoms, 144 k-points): from 11 s (bands at 15 k-points) to 18 s (bands at 27 k-points) on 4 vCPUs (Intel Xeon), summing to 47 s."]}}